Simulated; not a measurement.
{"formula": "Y3Cu3Sb4", "space_group": "I-43d", "property": "self-trapping of a carrier as a small polaron", "of": {"carrier": "electron"}, "method": {"name": "r²SCAN supercell at one k-point, searched from several distortions in PBEsol, with the carrier's self-interaction avoided by taking its energy from an orbital of the distorted, neutral cell and its forces from a run with a twentieth of it", "program": "VASP 6.6.1, with our DFT code for the permittivities", "known_error": "In 34 cases in oxides and halides, of which only three were free holes, it agreed with measurement on whether a carrier traps itself."}, "notes": ["A starting distortion around a single atom was calculated for Y and Cu, and for no other element.", "The values leave out spin–orbit coupling."], "caution": "The crystal's structure or ground state is in some doubt; see the notes after the results.", "values": {"trapping_energy_eV": 0.0}, "structure": {"cell": {"a": 9.569}, "sites": [["Y", "12a", 0.375, 0, 0.25], ["Cu", "12b", 0.875, 0, 0.25], ["Sb", "16c", 0.0782, 0.0782, 0.0782]], "relaxed_in": "r²SCAN", "starting_structure": "a calculated one from the Materials Project"}, "ground_state": {"method": "r²SCAN", "program": "our DFT code", "energy_above_hull_meV_per_atom": 8, "magnetic_order": "none"}, "notes_on_the_results": {"notes": ["The supercell has 60 atoms, and its images lie 9.6 Å apart. In that cell, at one mean-value k-point, away from Γ, VASP relaxed two starting distortions with PBEsol, in which none bound the electron, and then the likeliest of them with r²SCAN. In r²SCAN, at that k-point, the undistorted cell's lowest empty orbital is 60% on Y, 26% on Cu and 14% on Sb, counting only what lies within spheres about the atoms, which would miss much of it if it is s-like.", "No self-trapped electron was found. From the likeliest starting structure it spread too far to count as localised in both functionals, even when the forces that it exerts on the atoms were artificially increased. So the trapping energy is given as 0. A large polaron, wider than the cell, isn't ruled out.", "The remaining notes are on the crystal's structure and ground state.", "In r²SCAN, a gap as narrow as this crystal's is often half the real one, or less."]}, "run_times": {"this_property": ["Our DFT code, r²SCAN single point (20 atoms, 3×3×3 k-mesh): 8 s on 4 vCPUs (Intel Xeon 6975P-C).", "Our DFT code, r²SCAN DFPT permittivity and Born charges with their ground state (20 atoms, 3×3×3 k-mesh): 4.9 min on 16 vCPUs (AMD EPYC).", "Our DFT code, r²SCAN DFPT Γ-point phonons with their ground state (20 atoms, 3×3×3 k-mesh): 21 min on 16 vCPUs (AMD EPYC)."]}}